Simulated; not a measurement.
{"molecule": "Co(CO)(NO)(py)", "what": "How carbonyl(nitrosyl)(pyridine)cobalt ionises, takes up an electron and breaks into ions, in the gas", "formula": "C6H5CoN2O2", "ligands": {"CO": "carbonyl", "NO": "nitrosyl", "py": "pyridine"}, "about": "Each species is calculated as one molecule in vacuum, in its lowest form found. Molecules are chosen to fill series, and some have never been made.", "series": ["The ions of Co(CO)(NO)L (L neutral), in the gas", "Ions by the loss of CO from Co(CO)(NO)L (L neutral), in the gas", "Ions by the loss of NO from Co(CO)(NO)L (L neutral), in the gas", "Ions by the loss of L from Co(CO)(NO)L (L neutral), in the gas"], "method": {"program": "PySCF 2.15.1, with density fitting. Our own code converges most of its orbitals, by direct minimisation, moves the atoms, and does some of its sums in a faster order.", "structures": "Relaxed in ωB97X-D3(BJ) and def2-TZVP (def2-SVP on C and H past 12 atoms), with core potentials beyond Kr, and with diffuse s and p functions for an anion. Differences of its forces gave the harmonic vibrations. Hirshfeld's charges and spins rest on spherical, spin-restricted Hartree–Fock atoms in their ground configurations, with fractional fillings.", "search": "A neutral's shapes, conformers and spins were searched with the learned potential OrbMol-v2, and then with DFT. Each ion was relaxed in its likely spins, first in def2-SVP, from the neutral's structure, from forms that the potential proposed and, with up to 8 atoms, from stretched and bent ones. It's the lowest form that any start reached, even if its bonds changed. Other isomers weren't searched for, and may lie lower.", "energies": "Differences of single points on those structures, with all electrons and scalar relativity (X2C), in x2c-TZVPPall with diffuse s, p and d functions (on H, x2c-TZVPall with a diffuse s). Each electronic state is the lowest found in ωB97X-D3(BJ), and the other methods start from it. Open shells are unrestricted, and so is a singlet where that was found to lower it. The main method is ωB97M-V, whose VV10 term is added after convergence, and B2GP-PLYP is a double hybrid. Each species has the spin that is lowest in ωB97M-V, unless all three other functionals put another lower. PBE0, and r²SCAN more so, tend to spread a hole or an extra electron too widely, which makes such ions too stable. An anion counts only if it holds its electron, in ωB97M-V and at its own structure, since the energy of one that doesn't depends on the basis.", "shared_terms": "Every method's value includes the same spin–orbit shift, from two-component X2C with Boettger's screening, in a split-valence basis, with 30% exact and 70% non-collinear Slater exchange, whose spin part is scaled where a transition metal's spin would otherwise change. In tests that scaling itself lowered a state by up to 0.14 eV (2% of an ionisation energy), and which states had it isn't recorded. The shift can also miss much of a degenerate level's lowering, which matters most in small radicals of heavy metals. Adiabatic values and thresholds are for 0 K, with the same unscaled zero-point energies. Vertical ones have none. An affinity is positive where the anion lies below the neutral.", "neutrals_whose_search_was_refined_in_PBE0-D3(BJ)_in_dft": ["Co(CO)(NO)(py)", "CO", "NO", "pyridine"]}, "checks_against_measurements": ["On 24 measured vertical ionisation energies of transition metals' compounds (d⁰ and d¹⁰ halides and oxides, metallocenes and two carbonyls), ωB97M-V is off by a mean of 0.22 eV (2.3%), which passes the limit of 5% that was set beforehand, as do its trends. It had no case like this one, so this counts as unchecked.", "On 23 measured adiabatic ionisation energies of transition metals' compounds (small oxides, carbonyls, Cp compounds and three monofluorides), ωB97M-V is off by a mean of 0.22 eV (2.9%), which passes the limit of 5% that was set beforehand, as do its trends. It had no case like this one, so this counts as unchecked.", "On 36 measured adiabatic electron affinities of transition metals' compounds (mostly oxides and carbonyls, with only two halides), ωB97M-V is off by a mean of 0.20 eV (9.8%), which passes the limit of 12% that was set beforehand, as do its trends. It had no case like this one, so this counts as unchecked.", "On 14 measured vertical detachment energies (two thirds of them of metal halides' closed-shell anions), ωB97M-V is off by a mean of 0.13 eV (2.7%), but that is too few to judge. It gave no value for 1 more. Its mean signed error is -2.0%, and its largest is 0.22 eV. Its differences between related molecules are 17% off, and 5 of the 5 that are clearly not zero have the right sign. The other methods' mean errors are PBE0-D3(BJ) 11.1% on 14, r²SCAN-D4 15.0% on 14, B2GP-PLYP-D3(BJ) 5.4% on 14, CCSD(T) 1.2% on 14.", "On 16 measured thresholds of dissociative ionisation (of halomethanes, three hydrides and three carbonyls), ωB97M-V is off by a mean of 0.25 eV (2.1%), which passes the limit of 3% that was set beforehand, as do its trends. It had no case like this one, so this counts as unchecked.", "Vertical affinities and the other thresholds have no check of their own."], "check_of_the_search": "120 of these molecules, of up to 25 atoms, were drawn at random and calculated again from other starts, with twice the search. Of 63 main-group ones, 59 kept their ionisation energies and adiabatic affinity within 0.05 eV (about 0.5% of an ionisation energy), and in 1 a value changed by over 0.2 eV or only one search found the ion. Of 57 with a transition metal, 54 kept their ionisation energies and adiabatic affinity within 0.05 eV (about 0.5% of an ionisation energy), and in none a value changed by over 0.2 eV or only one search found the ion.", "check_in_a_second_code": "Psi4 1.11 repeated ωB97M-V's single points for 56 small molecules drawn at random, from its own first guess and with no search for the electronic state. Of 99 adiabatic ionisation energies and affinities, 88 agree within 0.02 eV (about 0.2% of an ionisation energy, or 1% of an affinity), and 9 differ by over 0.1 eV. In 8 of those Psi4's total energies are the higher, as they would be if it stopped in a higher state. The median difference is 0.3 meV. ", "doubts": ["Some of these results are doubtful; see the notes after them."], "ionisation": {"vertical_ionisation_energy": {"eV": {"ωB97M-V": 6.48, "PBE0-D3(BJ)": 6.51, "r²SCAN-D4": 6.65, "B2GP-PLYP-D3(BJ)": 6.57}, "agreement": "They agree on its sign, and span 0.17 eV (3% of ωB97M-V's).", "of_which_eV": {"spin–orbit": 0.0}}, "adiabatic_ionisation_energy": {"eV": {"ωB97M-V": 6.2, "PBE0-D3(BJ)": 6.32, "r²SCAN-D4": 6.71, "B2GP-PLYP-D3(BJ)": 5.97}, "agreement": "They agree on its sign, and span 0.74 eV (12% of ωB97M-V's).", "of_which_eV": {"zero-point": -0.01, "spin–orbit": 0.0}}, "the_ion's_relaxation_from_the_neutral's_structure_in_ωB97M-V_eV": -0.27, "the_orbital_that_is_emptied_in_ωB97M-V": {"percent_on": {"Co 3d": 90, "Co 4s": 8}, "rms_radius_Å": 0.9, "note": "One of the two states is a broken-symmetry singlet, which can make this orbital too local.", "without_that_electron_it_is_a": "doublet"}}, "attachment": {"vertical_electron_affinity": {"eV": {"ωB97M-V": 0.54, "PBE0-D3(BJ)": 0.74, "r²SCAN-D4": 1.02, "B2GP-PLYP-D3(BJ)": 0.15}, "agreement": "They agree on its sign, and span 0.87 eV (161% of ωB97M-V's).", "of_which_eV": {"spin–orbit": 0.0}}, "adiabatic_electron_affinity": {"eV": {"ωB97M-V": 0.9, "PBE0-D3(BJ)": 1.07, "r²SCAN-D4": 1.33, "B2GP-PLYP-D3(BJ)": 0.54}, "agreement": "They agree on its sign, and span 0.79 eV (88% of ωB97M-V's).", "of_which_eV": {"zero-point": 0.1, "spin–orbit": 0.0}}, "anion's_vertical_detachment_energy": {"eV": {"ωB97M-V": 1.1, "PBE0-D3(BJ)": 1.25, "r²SCAN-D4": 1.4, "B2GP-PLYP-D3(BJ)": 0.71}, "agreement": "They agree on its sign, and span 0.69 eV (63% of ωB97M-V's).", "of_which_eV": {"spin–orbit": 0.0}}, "the_ion's_relaxation_from_the_neutral's_structure_in_ωB97M-V_eV": -0.26, "the_extra_electron's_orbital_in_the_relaxed_anion_in_ωB97M-V": {"percent_on": {"C 2p": 68, "N 2p": 22, "Co 3d": 5, "beyond the free atoms' filled and partly filled shells": 4}, "rms_radius_Å": 2.1, "note": "One of the two states is a broken-symmetry singlet, which can make this orbital too local.", "without_that_electron_it_is_a": "singlet"}}, "breaking": {"a_threshold_is": "The least energy that an electron has to bring, for two parts at rest in their lowest forms. An ion can appear later than that, since no barrier or rate of breaking is calculated, and attachment happens only at the molecule's resonances, which aren't calculated either. A negative threshold means that the step gives out energy. To break a bond into neutrals or an ion pair, an electron usually has to excite the molecule first, which can take several eV more than the energy given. Only the breaks that are listed were calculated, and another, such as one within a ligand or the loss of H2 or HX, may need less.", "breaks": [{"parts": [{"species": "Co(NO)(py)", "name": "nitrosyl(pyridine)cobalt", "spins": {"Co(NO)(py)": "singlet", "Co(NO)(py)⁺": "doublet", "Co(NO)(py)⁻": "doublet"}, "in_ωB97M-V_eV": {"adiabatic ionisation energy, to Co(NO)(py)⁺ (rearranged)": 5.69, "adiabatic electron affinity, to Co(NO)(py)⁻ (rearranged)": 0.78}, "notes": ["Co(NO)(py) has 5 further Co–C contacts at a bonding distance (2.10, 2.11 Å).", "Co(NO)(py)⁺ has 5 stretched or broken Co–C bonds (2.90, 4.22, 4.75 Å).", "In the search's def2-SVP, the lowest form with the neutral's bonds is a doublet 0.8 eV higher, which may not be a minimum.", "Co(NO)(py)⁻ has 1 stretched or broken Co–N bond (2.82 Å)."]}, {"species": "CO", "name": "carbon monoxide", "spins": {"CO": "singlet", "CO⁺": "doublet"}, "in_ωB97M-V_eV": {"adiabatic ionisation energy": 14.21}, "notes": ["No form of CO⁻ was found that holds its electron and lies less than 1 eV above CO, in ωB97X-D3(BJ) and without zero-point energy."]}], "thresholds": [{"bond dissociation energy at 0 K": "Co(CO)(NO)(py) → Co(NO)(py) + CO", "eV": {"ωB97M-V": 1.23, "PBE0-D3(BJ)": 1.37, "r²SCAN-D4": 0.94, "B2GP-PLYP-D3(BJ)": -3.5}, "agreement": "They disagree on its sign, and span 4.87 eV (396% of ωB97M-V's).", "of_which_eV": {"zero-point": -0.04, "spin–orbit": 0.0}}, {"dissociative ionisation": "e⁻ + Co(CO)(NO)(py) → Co(NO)(py)⁺ (rearranged) + CO + 2 e⁻", "eV": {"ωB97M-V": 6.92, "PBE0-D3(BJ)": 7.21, "r²SCAN-D4": 7.75, "B2GP-PLYP-D3(BJ)": 7.1}, "agreement": "They agree on its sign, and span 0.83 eV (12% of ωB97M-V's).", "of_which_eV": {"zero-point": -0.07, "spin–orbit": -0.01}, "dissociation_energy_of_Co(CO)(NO)(py)⁺_into_these_in_ωB97M-V_eV": 0.71}, {"dissociative ionisation": "e⁻ + Co(CO)(NO)(py) → Co(NO)(py) + CO⁺ + 2 e⁻", "eV": {"ωB97M-V": 15.44, "PBE0-D3(BJ)": 15.35, "r²SCAN-D4": 14.77, "B2GP-PLYP-D3(BJ)": 10.52}, "agreement": "They agree on its sign, and span 4.92 eV (32% of ωB97M-V's).", "of_which_eV": {"zero-point": -0.03, "spin–orbit": 0.0}, "dissociation_energy_of_Co(CO)(NO)(py)⁺_into_these_in_ωB97M-V_eV": 9.24}, {"dissociative attachment": "e⁻ + Co(CO)(NO)(py) → Co(NO)(py)⁻ (rearranged) + CO", "eV": {"ωB97M-V": 0.45, "PBE0-D3(BJ)": 0.67, "r²SCAN-D4": 0.79, "B2GP-PLYP-D3(BJ)": 0.15}, "agreement": "They agree on its sign, and span 0.64 eV (142% of ωB97M-V's).", "of_which_eV": {"zero-point": -0.2, "spin–orbit": 0.0}, "dissociation_energy_of_Co(CO)(NO)(py)⁻_into_these_in_ωB97M-V_eV": 1.35}, {"ion pair": "e⁻ + Co(CO)(NO)(py) → Co(NO)(py)⁻ (rearranged) + CO⁺ + e⁻", "eV": {"ωB97M-V": 14.67, "PBE0-D3(BJ)": 14.65, "r²SCAN-D4": 14.62, "B2GP-PLYP-D3(BJ)": 14.17}, "agreement": "They agree on its sign, and span 0.50 eV (3% of ωB97M-V's).", "of_which_eV": {"zero-point": -0.2, "spin–orbit": 0.0}}]}, {"parts": [{"species": "Co(CO)(py)", "name": "carbonyl(pyridine)cobalt", "spins": {"Co(CO)(py)": "doublet", "Co(CO)(py)⁺": "triplet", "Co(CO)(py)⁻": "singlet"}, "in_ωB97M-V_eV": {"adiabatic ionisation energy": 5.38, "adiabatic electron affinity": 0.69}}, {"species": "NO", "name": "nitric oxide", "spins": {"NO": "doublet", "NO⁺": "singlet", "NO⁻": "triplet"}, "in_ωB97M-V_eV": {"adiabatic ionisation energy": 9.35, "adiabatic electron affinity": 0.11}}], "thresholds": [{"bond dissociation energy at 0 K": "Co(CO)(NO)(py) → Co(CO)(py) + NO", "eV": {"ωB97M-V": 1.59, "PBE0-D3(BJ)": 1.81, "r²SCAN-D4": 2.24, "B2GP-PLYP-D3(BJ)": 1.47}, "agreement": "They agree on its sign, and span 0.77 eV (48% of ωB97M-V's).", "of_which_eV": {"zero-point": -0.05, "spin–orbit": -0.01}}, {"dissociative ionisation": "e⁻ + Co(CO)(NO)(py) → Co(CO)(py)⁺ + NO + 2 e⁻", "eV": {"ωB97M-V": 6.97, "PBE0-D3(BJ)": 7.28, "r²SCAN-D4": 8.16, "B2GP-PLYP-D3(BJ)": 6.33}, "agreement": "They agree on its sign, and span 1.83 eV (26% of ωB97M-V's).", "of_which_eV": {"zero-point": -0.05, "spin–orbit": -0.01}, "dissociation_energy_of_Co(CO)(NO)(py)⁺_into_these_in_ωB97M-V_eV": 0.77}, {"dissociative ionisation": "e⁻ + Co(CO)(NO)(py) → Co(CO)(py) + NO⁺ + 2 e⁻", "eV": {"ωB97M-V": 10.94, "PBE0-D3(BJ)": 11.38, "r²SCAN-D4": 11.83, "B2GP-PLYP-D3(BJ)": 10.81}, "agreement": "They agree on its sign, and span 1.02 eV (9% of ωB97M-V's).", "of_which_eV": {"zero-point": -0.02, "spin–orbit": -0.01}, "dissociation_energy_of_Co(CO)(NO)(py)⁺_into_these_in_ωB97M-V_eV": 4.73}, {"dissociative attachment": "e⁻ + Co(CO)(NO)(py) → Co(CO)(py)⁻ + NO", "eV": {"ωB97M-V": 0.9, "PBE0-D3(BJ)": 1.01, "r²SCAN-D4": 1.35, "B2GP-PLYP-D3(BJ)": 0.61}, "agreement": "They agree on its sign, and span 0.74 eV (82% of ωB97M-V's).", "of_which_eV": {"zero-point": -0.18, "spin–orbit": -0.01}, "dissociation_energy_of_Co(CO)(NO)(py)⁻_into_these_in_ωB97M-V_eV": 1.8}, {"dissociative attachment": "e⁻ + Co(CO)(NO)(py) → Co(CO)(py) + NO⁻", "eV": {"ωB97M-V": 1.48, "PBE0-D3(BJ)": 1.61, "r²SCAN-D4": 1.94, "B2GP-PLYP-D3(BJ)": 1.41}, "agreement": "They agree on its sign, and span 0.53 eV (36% of ωB97M-V's).", "of_which_eV": {"zero-point": -0.09, "spin–orbit": -0.01}, "dissociation_energy_of_Co(CO)(NO)(py)⁻_into_these_in_ωB97M-V_eV": 2.38}, {"ion pair": "e⁻ + Co(CO)(NO)(py) → Co(CO)(py)⁺ + NO⁻ + e⁻", "eV": {"ωB97M-V": 6.86, "PBE0-D3(BJ)": 7.08, "r²SCAN-D4": 7.86, "B2GP-PLYP-D3(BJ)": 6.27}, "agreement": "They agree on its sign, and span 1.59 eV (23% of ωB97M-V's).", "of_which_eV": {"zero-point": -0.08, "spin–orbit": 0.0}}]}, {"parts": [{"species": "Co(CO)(NO)", "name": "carbonyl(nitrosyl)cobalt", "spins": {"Co(CO)(NO)": "singlet", "Co(CO)(NO)⁺": "doublet", "Co(CO)(NO)⁻": "doublet"}, "in_ωB97M-V_eV": {"adiabatic ionisation energy": 7.19, "adiabatic electron affinity": 1.51}}, {"species": "pyridine", "name": "pyridine", "spins": {"pyridine": "singlet", "pyridine⁺": "doublet"}, "in_ωB97M-V_eV": {"adiabatic ionisation energy": 9.12}, "notes": ["No form of pyridine⁻ was found that holds its electron and lies less than 1 eV above pyridine, in ωB97X-D3(BJ) and without zero-point energy."]}], "thresholds": [{"bond dissociation energy at 0 K": "Co(CO)(NO)(py) → Co(CO)(NO) + pyridine", "eV": {"ωB97M-V": 1.27, "PBE0-D3(BJ)": 1.29, "r²SCAN-D4": 1.52, "B2GP-PLYP-D3(BJ)": 0.81}, "agreement": "They agree on its sign, and span 0.71 eV (56% of ωB97M-V's).", "of_which_eV": {"zero-point": -0.06, "spin–orbit": 0.0}}, {"dissociative ionisation": "e⁻ + Co(CO)(NO)(py) → Co(CO)(NO)⁺ + pyridine + 2 e⁻", "eV": {"ωB97M-V": 8.46, "PBE0-D3(BJ)": 8.74, "r²SCAN-D4": 9.33, "B2GP-PLYP-D3(BJ)": 7.99}, "agreement": "They agree on its sign, and span 1.34 eV (16% of ωB97M-V's).", "of_which_eV": {"zero-point": -0.07, "spin–orbit": 0.0}, "dissociation_energy_of_Co(CO)(NO)(py)⁺_into_these_in_ωB97M-V_eV": 2.26}, {"dissociative ionisation": "e⁻ + Co(CO)(NO)(py) → Co(CO)(NO) + pyridine⁺ + 2 e⁻", "eV": {"ωB97M-V": 10.39, "PBE0-D3(BJ)": 10.24, "r²SCAN-D4": 10.33, "B2GP-PLYP-D3(BJ)": 9.94}, "agreement": "They agree on its sign, and span 0.45 eV (4% of ωB97M-V's).", "of_which_eV": {"zero-point": -0.11, "spin–orbit": 0.0}, "dissociation_energy_of_Co(CO)(NO)(py)⁺_into_these_in_ωB97M-V_eV": 4.18}, {"dissociative attachment": "e⁻ + Co(CO)(NO)(py) → Co(CO)(NO)⁻ + pyridine", "eV": {"ωB97M-V": -0.24, "PBE0-D3(BJ)": -0.24, "r²SCAN-D4": -0.02, "B2GP-PLYP-D3(BJ)": -0.52}, "agreement": "They leave its sign open, as one is within 0.05 eV of zero, and span 0.50 eV (208% of ωB97M-V's).", "of_which_eV": {"zero-point": -0.08, "spin–orbit": -0.01}, "dissociation_energy_of_Co(CO)(NO)(py)⁻_into_these_in_ωB97M-V_eV": 0.66}, {"ion pair": "e⁻ + Co(CO)(NO)(py) → Co(CO)(NO)⁻ + pyridine⁺ + e⁻", "eV": {"ωB97M-V": 8.88, "PBE0-D3(BJ)": 8.71, "r²SCAN-D4": 8.8, "B2GP-PLYP-D3(BJ)": 8.61}, "agreement": "They agree on its sign, and span 0.27 eV (3% of ωB97M-V's).", "of_which_eV": {"zero-point": -0.13, "spin–orbit": -0.01}}]}], "notes": ["In ωB97M-V the lowest dissociative ionisation here is e⁻ + Co(CO)(NO)(py) → Co(NO)(py)⁺ (rearranged) + CO + 2 e⁻, at 6.92 eV. Another is lower in B2GP-PLYP-D3(BJ).", "Of the thresholds given, the lowest whose ion keeps its own bonds is e⁻ + Co(CO)(NO)(py) → Co(CO)(py)⁺ + NO + 2 e⁻, at 6.97 eV.", "In ωB97M-V the lowest dissociative attachment here is e⁻ + Co(CO)(NO)(py) → Co(CO)(NO)⁻ + pyridine, at -0.24 eV. It's the lowest in the other methods too."]}, "structures": [{"species": "Co(CO)(NO)(py)", "spin": "singlet", "⟨S²⟩_in_ωB97M-V": 1.35, "in_ωB97X-D3(BJ)": {"parts": [{"part": "Co", "count": 1, "Hirshfeld_charge_e": 0.07, "Hirshfeld_spin": 1.42}, {"part": "CO", "count": 1, "distances_Å": {"Co–C": 1.792}, "Hirshfeld_charge_e": -0.08, "Hirshfeld_spin": -0.12}, {"part": "NO", "count": 1, "distances_Å": {"Co–N": 1.715}, "Hirshfeld_charge_e": -0.27, "Hirshfeld_spin": -1.33}, {"part": "py", "count": 1, "distances_Å": {"Co–N": 2.055}, "Hirshfeld_charge_e": 0.28, "Hirshfeld_spin": 0.03}], "angles_degrees": {"C–Co–N": [112, 121], "N–Co–N": [127]}, "zero_point_energy_eV": 2.895, "atoms_Å": "Co 0.000 0.000 0.000; C -1.574 0.390 -0.762; O -2.636 0.535 -1.171; N 0.143 -1.239 1.178; O 0.088 -2.117 1.972; C 1.311 2.151 -1.643; C 2.344 2.947 -2.129; C 3.635 2.732 -1.651; C 3.844 1.729 -0.704; C 2.753 0.981 -0.273; N 1.509 1.187 -0.733; H 0.283 2.280 -1.988; H 2.131 3.721 -2.870; H 4.471 3.338 -2.012; H 4.837 1.523 -0.301; H 2.861 0.185 0.467"}}, {"species": "Co(CO)(NO)(py)⁺", "spin": "doublet", "⟨S²⟩_in_ωB97M-V": 1.62, "starts_relaxed": {"by the learned potential": 24, "by DFT": 3}, "in_ωB97X-D3(BJ)": {"parts": [{"part": "Co", "count": 1, "Hirshfeld_charge_e": 0.31, "Hirshfeld_spin": 1.88}, {"part": "CO", "count": 1, "distances_Å": {"Co–C": 1.923}, "Hirshfeld_charge_e": 0.18, "Hirshfeld_spin": -0.01}, {"part": "NO", "count": 1, "distances_Å": {"Co–N": 1.851}, "Hirshfeld_charge_e": 0.1, "Hirshfeld_spin": -0.91}, {"part": "py", "count": 1, "distances_Å": {"Co–N": 1.992}, "Hirshfeld_charge_e": 0.41, "Hirshfeld_spin": 0.04}], "angles_degrees": {"C–Co–N": [102, 150], "N–Co–N": [108]}, "zero_point_energy_eV": 2.885, "atoms_Å": "Co 0.000 0.000 0.000; C -1.102 -1.494 -0.501; O -1.737 -2.373 -0.799; N -0.719 0.463 1.642; O -0.603 0.168 2.740; C 1.441 2.539 -0.259; C 2.499 3.391 -0.540; C 3.722 2.840 -0.924; C 3.840 1.452 -1.014; C 2.733 0.669 -0.717; N 1.552 1.200 -0.347; H 0.468 2.931 0.049; H 2.363 4.471 -0.455; H 4.576 3.485 -1.151; H 4.777 0.977 -1.310; H 2.787 -0.422 -0.776"}}, {"species": "Co(CO)(NO)(py)⁻", "spin": "doublet", "⟨S²⟩_in_ωB97M-V": 2.12, "starts_relaxed": {"by the learned potential": 24, "by DFT": 3}, "in_ωB97X-D3(BJ)": {"parts": [{"part": "Co", "count": 1, "Hirshfeld_charge_e": 0.06, "Hirshfeld_spin": -1.42}, {"part": "CO", "count": 1, "distances_Å": {"Co–C": 1.771}, "Hirshfeld_charge_e": -0.18, "Hirshfeld_spin": 0.18}, {"part": "NO", "count": 1, "distances_Å": {"Co–N": 1.738}, "Hirshfeld_charge_e": -0.37, "Hirshfeld_spin": 1.4}, {"part": "py", "count": 1, "distances_Å": {"Co–N": 1.927}, "Hirshfeld_charge_e": -0.5, "Hirshfeld_spin": 0.85}], "angles_degrees": {"C–Co–N": [109, 120], "N–Co–N": [131]}, "zero_point_energy_eV": 2.791, "atoms_Å": "Co 0.000 0.000 0.000; C -1.537 0.404 -0.781; O -2.578 0.609 -1.248; N 0.067 -1.252 1.203; O -0.128 -2.134 1.993; C 1.198 2.123 -1.681; C 2.205 2.917 -2.171; C 3.543 2.770 -1.706; C 3.741 1.763 -0.720; C 2.691 1.002 -0.270; N 1.379 1.138 -0.719; H 0.172 2.238 -2.039; H 1.954 3.667 -2.929; H 4.362 3.389 -2.080; H 4.736 1.576 -0.301; H 2.842 0.228 0.488"}}], "notes_on_the_results": {"doubts": ["The double hybrid lies 4.44 eV outside the other functionals' range for Co(CO)(NO)(py) → Co(NO)(py) + CO (and over 0.6 eV for 2 more thresholds). Either side may be wrong, as where one determinant describes a species badly.", "In ωB97M-V, Co(CO)(NO)(py) is a mixture of spins (⟨S²⟩ is 1.35, against 0.00 for a pure singlet), and no energy is corrected for that.", "In ωB97M-V, Co(CO)(NO)(py)⁺ is a mixture of spins (⟨S²⟩ is 1.62, against 0.75 for a pure doublet), and no energy is corrected for that.", "In ωB97M-V, Co(CO)(NO)(py)⁻ is a mixture of spins (⟨S²⟩ is 2.12, against 0.75 for a pure doublet), and no energy is corrected for that.", "The methods disagree on the spin of Co(NO)(py)⁺: the quartet is lower in B2GP-PLYP-D3(BJ), by up to 0.32 eV. The relaxed Co(NO)(py)⁺ is taken as the doublet in every method.", "In ωB97M-V, Co(NO)(py)⁺ is a mixture of spins (⟨S²⟩ is 1.67, against 0.75 for a pure doublet), and no energy is corrected for that.", "In ωB97M-V, Co(NO)(py)⁻ is a mixture of spins (⟨S²⟩ is 1.93, against 0.75 for a pure doublet), and no energy is corrected for that.", "In the reference determinant of B2GP-PLYP-D3(BJ), Co(CO)(py) is a mixture of spins (⟨S²⟩ is 1.57, against 0.75 for a pure doublet), which makes B2GP-PLYP-D3(BJ) less sure.", "In B2GP-PLYP-D3(BJ), Co(CO)(py) slid away from the electronic state that it started in.", "The triplet of Co(CO)(py)⁻ lies too close to its singlet to be sure of its spin.", "In ωB97M-V, Co(CO)(py)⁻ is a mixture of spins (⟨S²⟩ is 1.25, against 0.00 for a pure singlet), and no energy is corrected for that.", "In ωB97M-V, Co(CO)(NO) is a mixture of spins (⟨S²⟩ is 1.46, against 0.00 for a pure singlet), and no energy is corrected for that.", "In ωB97M-V, Co(CO)(NO)⁺ is a mixture of spins (⟨S²⟩ is 1.59, against 0.75 for a pure doublet), and no energy is corrected for that.", "In ωB97M-V, Co(CO)(NO)⁻ is a mixture of spins (⟨S²⟩ is 2.07, against 0.75 for a pure doublet), and no energy is corrected for that.", "In ωB97M-V, Co(CO)(NO)(py)⁺ at the neutral's structure is a mixture of spins (⟨S²⟩ is 1.52, against 0.75 for a pure doublet), and no energy is corrected for that.", "In ωB97M-V, Co(CO)(NO)(py)⁻ at the neutral's structure is a mixture of spins (⟨S²⟩ is 2.10, against 0.75 for a pure doublet), and no energy is corrected for that.", "In ωB97M-V, Co(CO)(NO)(py) at the anion's structure is a mixture of spins (⟨S²⟩ is 1.37, against 0.00 for a pure singlet), and no energy is corrected for that."]}, "run_times": ["ωB97X-D3(BJ) relaxations of a neutral species, with its vibrations, and its single points in four functionals and with spin–orbit coupling, and its ions at that structure, its Hartree–Fock orbitals and its dipole in small fields, in PySCF, 3 runs (14 to 16 atoms): 1,167 to 4,273 s each on 8 vCPUs (AMD EPYC, Intel Xeon).", "search over the ions' shapes, conformers and spins, with the learned potential OrbMol-v2, 5 runs (5 to 16 atoms): 30 to 67 s each on 4 vCPUs (AMD EPYC).", "ωB97X-D3(BJ) relaxations of a cation, with its vibrations, and its single points in four functionals and with spin–orbit coupling, in PySCF, 3 runs (14 to 16 atoms): 1,399 to 5,074 s each on 8 vCPUs (AMD EPYC, Intel Xeon).", "ωB97X-D3(BJ) relaxations of an anion, with its vibrations, and its single points in four functionals and with spin–orbit coupling, in PySCF, 3 runs (14 to 16 atoms): 2,525 to 5,170 s each on 8 vCPUs (AMD EPYC, Intel Xeon).", "search over shapes, conformers and spins, with the learned potential OrbMol-v2, 3 runs (5 to 14 atoms): 18 to 65 s each on 4 vCPUs (AMD EPYC).", "ωB97X-D3(BJ) relaxations of a neutral species, with its vibrations, and its single points in four functionals and with spin–orbit coupling, and its ions at that structure, its Hartree–Fock orbitals and its dipole in small fields, in PySCF, 4 runs (2 to 11 atoms): 21 to 884 s each on 4 vCPUs (AMD EPYC).", "ωB97X-D3(BJ) relaxations of a cation, with its vibrations, and its single points in four functionals and with spin–orbit coupling, in PySCF, 4 runs (2 to 11 atoms): 20 to 1,861 s each on 4 vCPUs (AMD EPYC, Intel Xeon).", "ωB97X-D3(BJ) relaxations of an anion, in PySCF, 2 runs (2 to 11 atoms): 14 to 216 s each on 4 vCPUs (AMD EPYC).", "ωB97X-D3(BJ) relaxations of an anion, with its vibrations, and its single points in four functionals and with spin–orbit coupling, in PySCF, 2 runs (2 to 5 atoms): 55 to 1,011 s each on 4 vCPUs (AMD EPYC).", "a repeat of two charges' ωB97M-V single points, for the orbital between them, in PySCF, 3 runs (16 atoms): 525 to 610 s each on 8 vCPUs (AMD EPYC, Intel Xeon)."]}